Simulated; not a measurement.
{"formula": "TiIrO4", "space_group": "Pc", "property": "band gap", "method": {"name": "HSE06, without phonons or spin–orbit coupling", "program": "dft", "known_error": "In our one test on a magnet of a 4d or 5d metal HSE06's gap was about 2 eV wider than the measured one, and in 44 magnetic insulators of 3d metals it missed by 0.7 eV on average."}, "notes": ["Whether the gap is direct is judged in the zone of the magnetic cell, which is twice as large as the crystal's primitive cell and folds its bands.", "HSE06 with spin–orbit coupling isn't set up here for magnets.", "Spin–orbit coupling, which is left out, may change this gap.", "An atomic sphere holds only a third to three quarters of a 4d or 5d ion's spin.", "The remaining notes are on the crystal's structure and ground state.", "The magnetic orders were compared without spin–orbit coupling, which is strong on Ir, and can change which is lowest.", "r²SCAN can choose the wrong magnetic order, or give one to a crystal that really has none."], "caution": "Some of these results are doubtful; see the notes after them.", "structure": {"cell": {"a": 5.492, "b": 9.224, "c": 5.503, "beta": 114.04}, "sites": [["Ti", "2a", 0, 0.1213, 0], ["Ti", "2a", 0.4773, 0.3708, 0.9505], ["Ir", "2a", 0.4986, 0.1271, 0.4768], ["Ir", "2a", 0.9937, 0.3777, 0.489], ["O", "2a", 0.1372, 0.2279, 0.3287], ["O", "2a", 0.1508, 0.2734, 0.8436], ["O", "2a", 0.3421, 0.0236, 0.1188], ["O", "2a", 0.3526, 0.4781, 0.635], ["O", "2a", 0.6418, 0.2778, 0.3243], ["O", "2a", 0.6551, 0.2225, 0.8342], ["O", "2a", 0.8366, 0.4731, 0.1329], ["O", "2a", 0.8519, 0.0282, 0.6423]], "relaxed_in": "r²SCAN", "starting_structure": "a calculated one from the Alexandria database"}, "values": {"band_gap_eV": 1.04, "gap_type": "indirect", "least_direct_gap_eV": 1.13, "band_gap_with_spin_orbit_eV": null, "sizes_of_the_largest_moments_within_atomic_spheres_μB": {"Ir": 0.47, "O": 0.16}}, "ground_state": {"method": "r²SCAN", "program": "dft", "energy_above_hull_meV_per_atom": 67, "band_gap_eV": 0.09, "band_gap_with_spin_orbit_eV": 0.0, "magnetic_order": "antiferromagnetic"}, "notes_on_the_results": {"notes": ["HSE06 can hold up moments and open a false gap in a compound of a 4d or 5d metal that is really a metal, as many ruthenates and molybdates are.", "The remaining notes are on the crystal's structure and ground state.", "The crystal's relaxation began in space group I4_1md with 12 atoms in the primitive cell, and didn't keep that symmetry.", "Against the structure on which the magnetic orders were first compared, the lowest one's relaxation shifts atoms by up to 0.14 Å."]}, "run_times": {"this_property": ["HSE06 single point with band energies, 2 runs (48 atoms, 16 k-points, spin-polarised): 3.4 min (bands at 6 k-points) and 3.6 min (bands at 8 k-points) on 32 vCPUs (AMD EPYC)."]}}